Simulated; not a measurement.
{"step": "Co(PF3)3* → Co(PF3)2* + PF3*", "face": "CoSi₂(110)", "about": "Part of a network of reactions for the thermal atomic layer deposition of CoSi2 on itself. The slab was cut from the crystal at rev-vdW-DF2's lattice (a = 5.349 Å), and is 7.6 Å thick, with its lowest 60% of atoms held and Co and Si outermost. In rev-vdW-DF2 its surface energy is 16% above that of the lowest face that was tried, (111), at chemical potentials midway between those of the film's equilibria with its two neighbouring solids. In rev-vdW-DF2's tests of this slab with Cl, CO and an adatom, a finer k-mesh than the energies' moved an energy of adsorption by up to 0.03 eV (1.8%), a wider cell (where the site was the same) by 0.02 eV (1.3%), and more held layers by 0.03 eV (1.8%), where the percentages are of those energies' mean size.", "method": "Plane-wave PAW DFT in our DFT code. rev-vdW-DF2 made the structures and vibrations, from starts that learned potentials proposed, and r²SCAN+rVV10, optB88-vdW and RPBE are single points on those structures. optB88-vdW is close kin to rev-vdW-DF2, so their agreement shows little, and RPBE has no dispersion, so it binds large fragments too weakly. A star marks what is adsorbed. Each fragment is alone in its cell on a clean face, where a film that grows is crowded and rough. Energies are electronic, with no zero-point energy unless they say so. The slab is Co40Si80, with its lowest 72 atoms held, in a cell of 1.62 nm² by 25 Å, with a dipole correction. Its k-mesh is 2×2 shifted for structures and 2×2 shifted for energies, which are extrapolated from a Gaussian smearing of 0.2 eV. Each energy had a search for lower electronic states. rev-vdW-DF2's also tested for a magnet, and the other methods have spin only where it found one. Wavenumbers are with the slab held still, so by the reduced mass the stretch of a bond to one of its atoms is too low, by up to about half where that atom is much the lighter. Reactants and products are each at their lowest found, and apart, from runs that aren't among those timed here. Atoms count as bonded within 1.22 times the sum of their covalent radii plus 0.1 Å, and hollows of different stacking aren't told apart.", "search": "The learned potential PET-MAD began 18 scans and 40 guesses with the bonds half made, and refined the lowest, which it also tried at 24 other places. Another learned potential climbed from 32 copies of the lowest tops. DFT tried 3 of the lowest paths, and a lower one may exist. Moves between sites and conformers are taken to be faster than the step. One calculator jumped between all these structures, which is the likely cause of any warning on its trajectory's energy.", "known_errors": ["Against 15 barriers of small molecules on Ru, Rh, Ir and NiAl, derived from measurements (three are those of functionals that match molecular beams, one of them RPBE), the mean absolute error was 0.41 eV (46% of the mean size) in rev-vdW-DF2, 0.50 (55%) in r²SCAN+rVV10, 0.35 (39%) in optB88-vdW and 0.16 (18%) in RPBE. On average rev-vdW-DF2 put the 7 from the gas 0.56 eV (77%) too low, the 5 splittings on the surface 0.29 eV (31%) too low and the 3 recombinations 0.28 eV (22%) too high. In rev-vdW-DF2, 29 differences between them of over 0.2 eV (0.87 on average) were 58% off, and 86% had the right sign. So rev-vdW-DF2 missed our pass mark (0.2 eV and 25%, with differences under 50% off and 85% right in sign). RPBE met it. Trends between faces are barely tested. No measured case had a halogen, a precursor or a large ligand, or was on Mo or a silicide.", "In all 26 whole reactions that were checked against tabulated enthalpies (of metal halides, carbonyls and RuO₄), all four methods put the way from the gaseous precursor to the film too far uphill, by a mean 1.6 to 1.9 eV a molecule (47% to 57% of the mean size). Their spread doesn't show this error, and how it's shared among the steps is unknown.", "A random 162 steps were searched again on PET-MAD alone, about three times as hard and from another seed. In rev-vdW-DF2 its top was over 0.1 eV lower (about 14% of a typical barrier) in 24, and that much higher in 11. Only 10 of the lower ones were converged saddles that lead to the products, and those were at most 0.5 eV lower.", "As a test of the program alone, VASP made r²SCAN+rVV10 single points on the same structures for 1099 steps of smaller fragments without spin. Its barriers differed from our DFT code's by a mean 0.004 eV (0.6% of their mean size), and by at most 0.03."], "outcome": "The top is a saddle that was converged on DFT's forces, with a negative curvature along its mode. DFT relaxations from its two sides gave the structures before and after it. Those could stop at 0.05 eV/Å, so either may be a shelf and no true minimum.", "top_above_the_reactants_eV": {"rev-vdW-DF2": 0.82, "r²SCAN+rVV10": 1.01, "optB88-vdW": 0.79, "RPBE": 0.87, "range": "0.22 eV, 25% of their mean size (0.22 eV without RPBE)"}, "reaction_energy_eV": {"rev-vdW-DF2": -0.24, "r²SCAN+rVV10": -0.16, "optB88-vdW": -0.28, "RPBE": -0.44, "range": "0.28 eV, 100% of their mean size (0.12 eV without RPBE)", "signs": "agree"}, "rates": {"about": "By transition-state theory, at kT/h over the highest in free energy of the top and the two sides, with no tunnelling, diffusion or count of equivalent paths. Where two fragments meet, a constant is per site, and is to be multiplied by both coverages. The adsorbate's atoms vibrate harmonically on a rigid slab, with imaginary modes and those under 50 cm⁻¹ raised to that, which understates the entropy of what is loosely bound.", "°C": [200, 300, 400], "forward": {"rev-vdW-DF2_zero_point_change_to_the_top_eV": -0.02, "rev-vdW-DF2_prefactor_over_the_top_at_300_°C_per_s": "2.9e+12", "log10_rate_constant_per_s": {"rev-vdW-DF2": [3.9, 5.4, 6.5], "r²SCAN+rVV10": [1.9, 3.8, 5.1], "optB88-vdW": [4.3, 5.7, 6.8], "RPBE": [3.4, 5.0, 6.2], "range": [2.4, 1.9, 1.7], "range_without_RPBE": [2.4, 1.9, 1.7]}}, "backward": {"rev-vdW-DF2_zero_point_change_to_the_top_eV": -0.01, "rev-vdW-DF2_prefactor_over_the_top_at_300_°C_per_s": "1.2e+12", "log10_rate_constant_per_s": {"rev-vdW-DF2": [0.8, 2.8, 4.2], "r²SCAN+rVV10": [-0.2, 1.9, 3.4], "optB88-vdW": [0.8, 2.8, 4.2], "RPBE": [-1.7, 0.7, 2.4], "range": [2.5, 2.1, 1.8], "range_without_RPBE": [1.0, 0.9, 0.8]}}}, "in_rev-vdW-DF2": {"apart": {"Co(PF3)3*": "Co to 2 Co and 2 Si", "Co(PF3)2*": "Co to 2 Co and 2 Si", "PF3*": "P to 1 Co"}, "along_the_path": {"before": {"eV_against_the_top_on_the_structures_mesh": -0.06, "parting_Co1–P3_Å": 2.08, "bonded": "Co to 1 Co and 2 Si"}, "top": {"eV_against_the_top_on_the_structures_mesh": 0.0, "parting_Co1–P3_Å": 2.17, "bonded": "Co to 1 Co and 2 Si; P to 1 Co"}, "after": {"eV_against_the_top_on_the_structures_mesh": -0.69, "parting_Co1–P3_Å": 3.51, "bonded": "Co to 2 Si; P to 1 Co"}}, "at_the_top": {"bonds_to_the_slab_Å": {"Co1–Si(s)": [2.46, 2.66], "Co1–Co(s)": [2.52], "P3–Co(s)": [2.47]}, "own_bonds_Å": {"Co1–P3": 2.17, "F2–P3": 1.59, "P3–F4": 1.61, "P3–F5": 1.61, "Co1–P7": 2.09, "F6–P7": 1.58, "P7–F8": 1.58, "P7–F9": 1.58, "Co1–P11": 2.09, "F10–P11": 1.58, "P11–F12": 1.58, "P11–F13": 1.58}, "bader_charge_e": -0.32, "bader_charges_e": {"Co1": -0.02, "F2": -0.81, "P3": 2.22, "F4": -0.81, "F5": -0.78, "F6": -0.8, "P7": 2.33, "F8": -0.81, "F9": -0.78, "F10": -0.8, "P11": 2.34, "F12": -0.78, "F13": -0.81}, "work_function_eV": {"clean": 5.1, "with_it": 5.47}, "d_band_centre_of_the_bonded_atoms_when_clean_eV": -1.15, "largest_move_of_a_slab_atom_Å": 0.14, "wavenumbers_cm-1": "36i 24 37 40 44 50 68 81 88 89 99 138 166 186 190 200 210 216 281 301 315 330 341 359 371 377 385 483 489 499 715 741 784 791 804 810 814 822 857", "structure_Å": "Co1 0.00 0.00 1.81; F2 -2.97 -0.29 2.92; P3 -1.87 0.80 2.57; F4 -2.82 2.09 2.56; F5 -1.46 1.10 4.10; F6 1.44 -2.47 3.19; P7 0.06 -1.71 3.02; F8 -0.87 -2.97 2.84; F9 -0.23 -1.49 4.55; F10 0.89 2.72 3.16; P11 1.26 1.19 2.97; F12 1.39 0.83 4.50; F13 2.81 1.38 2.72; Co(s) -1.62 0.90 0.11; Si(s) -1.42 -1.41 0.06; Si(s) 0.62 1.59 0.04"}}, "notes": ["Whatever has over nine atoms other than H is in a wider cell than the rest. Each energy is taken against its own cell's clean slab."], "run_times": ["a search for a fragment's poses with the learned potential PET-MAD (133 atoms): 1,598 s on 16 vCPUs (AMD EPYC).", "a search for a step's saddles with the learned potential PET-MAD (133 atoms): 4,099 s on 16 vCPUs (Intel Xeon).", "rev-vdW-DF2 search for a saddle and its ends in our DFT code, with the learned potential PET-MAD choosing the steps, 3 runs (133 atoms): 1,274 to 8,862 s each on 16 vCPUs (AMD EPYC, Intel Xeon).", "rev-vdW-DF2 relaxation of a slab in our DFT code (120 atoms): 55 s on 16 vCPUs (AMD EPYC).", "rev-vdW-DF2 single point on a slab in our DFT code, with a search for lower electronic states, 3 runs (120 to 133 atoms): 35 to 512 s each on 16 vCPUs (AMD EPYC, Intel Xeon).", "r²SCAN+rVV10 single point on a slab in our DFT code, with a search for lower electronic states, 2 runs (120 to 133 atoms): 339 to 663 s each on 16 vCPUs (Intel Xeon).", "optB88-vdW single point on a slab in our DFT code, with a search for lower electronic states, 2 runs (120 to 133 atoms): 44 to 180 s each on 16 vCPUs (AMD EPYC, Intel Xeon).", "RPBE single point on a slab in our DFT code, with a search for lower electronic states, 2 runs (120 to 133 atoms): 92 to 121 s each on 16 vCPUs (Intel Xeon).", "searches for saddles and their ends with a learned potential, and not DFT (133 atoms): 36 s on one shared H100.", "rev-vdW-DF2 relaxation of a held top in our DFT code, with the learned potential PET-MAD choosing the steps (133 atoms): 141 s on 16 vCPUs (Intel Xeon).", "rev-vdW-DF2 force constants of an adsorbate by finite differences in our DFT code, 3 runs (133 atoms): 733 to 2,604 s each on 16 vCPUs (AMD EPYC, Intel Xeon)."]}